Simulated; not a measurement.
{"formula": "ZrTi5N6", "space_group": "C2/m", "property": "band gap", "method": {"name": "HSE06, without phonons or spin–orbit coupling", "program": "dft", "known_error": "In our tests HSE06 closed several narrow gaps, of up to 0.3 eV, and an optical one of 0.75 eV. A zero can also be false where the real crystal has a lower symmetry."}, "notes": ["The calculation keeps the crystal's symmetry, so it could miss a gap that needs orbitals or charges to order, or atoms to pair."], "values": {"band_gap_eV": 0.0}, "structure": {"cell": {"a": 5.267, "b": 9.135, "c": 5.263, "beta": 109.42}, "sites": [["Zr", "2a", 0, 0, 0], ["Ti", "2d", 0, 0.5, 0.5], ["Ti", "4g", 0, 0.3324, 0], ["Ti", "4h", 0, 0.1703, 0.5], ["N", "4i", 0.2573, 0, 0.7444], ["N", "8j", 0.2436, 0.3292, 0.7438]], "relaxed_in": "r²SCAN", "starting_structure": "a calculated one from the Alexandria database"}, "ground_state": {"method": "r²SCAN", "program": "dft", "energy_above_hull_meV_per_atom": 39, "band_gap_eV": 0.0, "magnetic_order": "none"}, "run_times": {"this_property": ["HSE06 single point with band energies (12 atoms, 5×5×5 k-mesh, bands at 13 k-points): 2.8 min on 16 vCPUs (AMD EPYC).", "HSE06 single point (12 atoms, 5×5×5 k-mesh): 47 s on 16 vCPUs (AMD EPYC).", "Together these used 58 vCPU-minutes."]}}